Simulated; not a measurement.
{"formula": "Y3UN4", "space_group": "I4/mmm", "property": "band gap", "method": {"name": "HSE06, without phonons or spin–orbit coupling", "program": "dft", "known_error": "In our tests HSE06 left no gap in two magnets that are measured to have one of about 1 eV or more."}, "notes": ["The calculation keeps the crystal's symmetry, so it could miss a gap that needs orbitals or charges to order, or atoms to pair.", "The remaining notes are on the crystal's structure and ground state.", "A partly filled 5f shell has several states in r²SCAN, and a calculation can end in one that is up to 0.1 eV per atom above the lowest, with another gap and another ranking of the magnetic orders. In our tests, r²SCAN's volumes for metals with moments on uranium ran from 4% too small to 7% too large. In our tests against measurement, r²SCAN bound U₂N₃ too strongly, by 0.12 to 0.15 eV per atom, though it had UN's formation energy right.", "DFT can miss strong correlation in the 5f bands of uranium, so the real states at the Fermi level may be quite different.", "r²SCAN can give a metal moments that are too large, or that the real one lacks, and can choose the wrong order."], "caution": "The crystal's structure or ground state is in some doubt; see the notes after the results.", "structure": {"cell": {"a": 4.909, "c": 9.738}, "sites": [["Y", "2a", 0, 0, 0], ["Y", "4d", 0, 0.5, 0.25], ["U", "2b", 0, 0, 0.5], ["N", "4c", 0, 0.5, 0], ["N", "4e", 0, 0, 0.2626]], "relaxed_in": "r²SCAN", "starting_structure": "a calculated one, made by putting other elements into a structure from the Materials Project or the Crystallography Open Database and relaxing it with the learned potential PET-OMat"}, "values": {"band_gap_eV": 0.0}, "ground_state": {"method": "r²SCAN", "program": "dft", "energy_above_hull_meV_per_atom": 16, "band_gap_eV": 0.0, "band_gap_with_spin_orbit_eV": 0.0, "magnetic_order": "ferromagnetic", "kind_of_order_is_decided_in_this_method": false}, "notes_on_the_results": {"notes": ["Neither spin has a gap at the Fermi level in HSE06.", "The remaining notes are on the crystal's structure and ground state.", "The ground state's moments on uranium are the spins alone, without the orbital moments that spin–orbit coupling brings. The real moments on uranium, and their order, may be quite different, and in many such metals they vanish.", "The magnetic order is undecided, since an order that lay near or below parallel spins in rougher runs has no final run on this structure.", "A distortion to a lower symmetry shifts atoms by up to 0.02 Å, which is averaged out in the structure that is given."]}, "run_times": {"this_property": ["HSE06 single point with band energies, 2 runs (8 atoms, 128 k-points, bands at 9 k-points, spin-polarised): 4.4 to 16 min each on 16 vCPUs (Intel Xeon).", "PBEsol+U single point, 4 runs (8 atoms, 24 k-points, spin-polarised): 7 to 51 s each on 4 vCPUs (Intel Xeon), summing to 88 s.", "PBEsol+U search for the lowest filling of the orbitals (8 atoms, 24 k-points, spin-polarised, light settings): 16 s on 4 vCPUs (Intel Xeon).", "Together these used 5.5 vCPU-hours."]}}